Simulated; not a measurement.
{"formula": "La2MnSnO6", "space_group": "R-3", "property": "band gap and magnetic moments under pressure", "method": {"name": "r²SCAN+U (U = 1.7 eV on Mn), from cells of slightly less and more volume with the shape and atoms relaxed, at 0 K", "program": "dft", "known_error": "In our tests of r²SCAN on nine mostly stiff crystals without moments, the gap's dE/d ln V was on average 1.0 eV from the measured one and its dE/dP 7 meV per GPa, though a soft crystal's error per GPa can be many times that, and those tests say nothing of a magnet's slopes."}, "notes": ["The slopes leave out spin–orbit coupling, which can change them.", "The remaining notes are on the crystal's structure and ground state.", "In our tests on oxides of divalent Mn or Ni, the gap in r²SCAN with a U was mostly too narrow, by up to 1.8 eV.", "r²SCAN+U can choose the wrong magnetic order, or give one to a crystal that really has none."], "caution": "Some of these results are doubtful; see the notes after them.", "values": {"gap_slope_with_pressure_meV_per_GPa": null, "gap_slope_with_log_volume_eV": null, "least_direct_gap_slope_with_log_volume_eV": null, "log_moment_slope_with_log_volume": null, "hydrostatic_bulk_modulus_GPa": null}, "structure": {"cell": {"a": 5.813, "c": 13.836}, "sites": [["La", "6c", 0, 0, 0.2534], ["Mn", "3a", 0, 0, 0], ["Sn", "3b", 0, 0, 0.5], ["O", "18f", 0.0141, 0.4136, 0.2507]], "relaxed_in": "r²SCAN+U (U = 1.7 eV on Mn)", "starting_structure": "a calculated one from the Alexandria database"}, "ground_state": {"method": "r²SCAN+U", "program": "dft", "energy_above_hull_meV_per_atom": 20, "band_gap_eV": 2.63, "band_gap_with_spin_orbit_eV": 2.64, "magnetic_order": "antiferromagnetic"}, "notes_on_the_results": {"notes": ["Under pressure the cell has a strain that costs next to nothing, so no slope is given.", "A small strain leads to a lower energy, so the structure may be unstable, and these results are for it with its symmetry kept."]}, "run_times": {"this_property": ["r²SCAN+U relaxation in a fixed cell, 7 runs (20 atoms, 150 k-points, spin-polarised): from 1.7 min (6 steps) to 3.1 min (10 steps) on 16 vCPUs (AMD EPYC), summing to 16 min."]}}